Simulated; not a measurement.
{"formula": "CuCr2O4H", "space_group": "P-6m2", "property": "orbital make-up of the electronic states", "method": {"name": "r²SCAN+U (U = 1 eV on Cr), with Löwdin's projections of the states", "program": "our DFT code", "known_error": "In our tests on eleven compounds of Cr to Ni, VASP's U, which acts on other orbitals than our DFT code's, gave the d states 1 to 9 points more of the valence edge, in one made the lowest empty state another band's, and moved the d states' centre up by up to 0.4 eV and the anion's p down by up to 0.6 in the five where those were compared, while another choice of orbitals often changes a share by 10 to 60% of itself."}, "notes": ["Our DFT code projects the states on free atoms' orbitals, made orthogonal by Löwdin's method, and our own script averages over energy, so counts and shares are approximate.", "A shell's centre is the mean energy of the middle 80% of its filled states, over all its element's atoms, and its marks are the means around their 10% and 90% points. Its count includes its share of the bonds, so a formally empty shell has one too.", "What a shell has below the lowest energy that is counted, as in the 2s bands of N, O and F, is left out, so its count can be short.", "Energies are from the valence-band top, and states are counted down to −12 eV. A shell may have gaps between its marks, so its centre is a mean and needn't be a level. Weight in a distant band can pull a mark far out, and the centre too.", "The U lowers the filled states of the shell that it acts on and raises the empty ones, so these figures depend on its size.", "The shares of the highest filled and the lowest empty state are means over any states that are degenerate with them. Those within 0.3 eV can differ, since a flatter band nearby can outweigh that state.", "The rest of the states lies in shells that aren't named, such as most elements' outer s, or in no orbital, as between the atoms. Most metals' empty p shells aren't projected on, so their neighbours' counts and shares take in part of that weight.", "The remaining notes are on the crystal's structure and ground state.", "r²SCAN binds monovalent Cu in oxides too weakly against divalent Cu and the metal, by about 0.1 eV for each Cu atom in our test against measurement. So it makes Cu₂O unstable against CuO and Cu, though the real one is stable.", "In our tests on oxides, the gap in r²SCAN with a U missed measured ones by 0.5 eV on average, and was about as often too wide as too narrow.", "r²SCAN+U can choose the wrong magnetic order, or give one to a crystal that really has none."], "caution": "The crystal's structure or ground state is in some doubt; see the notes after the results.", "values": {"filled_shells": {"Cu 3d": {"electrons_per_atom": 9.6, "centre_eV": -1.53, "lower_mark_eV": -3.5, "upper_mark_eV": -0.7}, "Cr 3d": {"electrons_per_atom": 4.1, "centre_eV": -2.96, "lower_mark_eV": -6.3, "upper_mark_eV": -1.1}, "O 2p": {"electrons_per_atom": 5.0, "centre_eV": -4.72, "lower_mark_eV": -7.2, "upper_mark_eV": -2.1}, "H 1s": {"electrons_per_atom": 0.4, "centre_eV": -8.09, "lower_mark_eV": -8.7, "upper_mark_eV": -4.7}}, "shares_within_0.3_eV_of_the_valence_band_top_percent": {"Cu 3d": 68, "O 2p": 13, "Cr 3d": 6, "the rest": 12}, "shares_within_0.3_eV_of_the_conduction_band_bottom_percent": {"Cr 3d": 56, "O 2p": 11, "Cu 3d": 7, "the rest": 27}, "shares_of_the_highest_filled_state_percent": {"Cu 3d": 67, "O 2p": 15, "Cr 3d": 8, "the rest": 10}, "shares_of_the_lowest_empty_state_percent": {"Cr 3d": 56, "Cu 3d": 8, "O 2p": 8, "the rest": 28}}, "structure": {"cell": {"a": 2.979, "c": 10.104}, "sites": [["Cu", "1a", 0, 0, 0], ["Cr", "2h", "1/3", "2/3", 0.2817], ["O", "2g", 0, 0, 0.1817], ["O", "2i", "2/3", "1/3", 0.3812], ["H", "1f", "2/3", "1/3", 0.5]], "relaxed_in": "r²SCAN+U (U = 1 eV on Cr)", "starting_structure": "a calculated one from the Open Quantum Materials Database"}, "ground_state": {"method": "r²SCAN+U", "program": "our DFT code", "energy_above_hull_meV_per_atom": 8, "magnetic_order": "antiferromagnetic"}, "notes_on_the_results": {"notes": ["The remaining notes are on the crystal's structure and ground state.", "In its magnetic order, a distortion strains the crystal by up to 0.5% and shifts atoms by up to 0.01 Å, which is averaged out in the structure that is given."]}, "run_times": {"this_property": ["Our DFT code, r²SCAN+U single point with density of states (16 atoms, 135 k-points, 1,254-point k-mesh for the density of states, spin-polarised): 23 s on 16 vCPUs (AMD EPYC)."]}}